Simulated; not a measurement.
{"formula": "Eu2Nb2O7", "space_group": "C2/m", "property": "magnetic ordering temperature, exchange couplings and magnons", "method": {"name": "r²SCAN+U (U = 5.4 eV on Eu) linear response, with a classical Monte Carlo", "program": "The DFT code and UppASD 6.0.2", "known_error": "It gave 0.5 to 2.9 times the measured one, and came within a quarter for none."}, "notes": ["The spins are turned slightly, with all the electrons free to relax, and the energy is mapped on E = −Σ J e·e over pairs of unit vectors, so a positive J favours parallel spins.", "The Curie–Weiss temperature is much rougher than an ordering temperature, and can have the wrong sign where couplings compete.", "A coupling's neighbours are the number of such pairs that an atom of its first site has, on average.", "With the same couplings, quantum spins S would have mean-field and Curie–Weiss temperatures (S + 1)/S times as large as these classical ones.", "The model leaves out the spins' dipolar energy, which matters where they order at a few kelvin.", "With a U the couplings and magnons may still be too strong. Classical spins order too low, which can hide that in the temperature.", "The remaining notes are on the crystal's structure and ground state.", "r²SCAN can make the volume of a compound of divalent Eu 5% too small.", "r²SCAN puts europium's filled 4f states too high, so the real gap may be much wider than r²SCAN's.", "r²SCAN can choose the wrong magnetic order, or give one to a crystal that really has none."], "structure": {"cell": {"a": 6.89, "b": 10.099, "c": 5.577, "beta": 101.64}, "sites": [["Eu", "4g", 0, 0.313, 0], ["Nb", "4i", 0.2502, 0, 0.3942], ["O", "2c", 0, 0, 0.5], ["O", "4i", 0.4321, 0, 0.7042], ["O", "8j", 0.2261, 0.1542, 0.2112]], "relaxed_in": "r²SCAN", "starting_structure": "a calculated one from the Alexandria database"}, "values": {"curie_temperature_K": 7.6, "mean_field_temperature_K": 12, "curie_weiss_temperature_K": 12, "model_keeps_the_order": true, "magnon_bandwidth_meV": 1.7, "spin_wave_stiffness_meV_Å2": 2.4, "exchange_stiffness_pJ_per_m": 0.07, "mean_spins_with_what_they_induce_μB": {"Eu": 7.0}, "chief_couplings": [{"pair": "Eu–Eu", "distance_Å": 3.67, "neighbours": 2, "J_meV": 1.03}, {"pair": "Eu–Eu", "distance_Å": 3.78, "neighbours": 1, "J_meV": 0.68}, {"pair": "Eu–Eu", "distance_Å": 5.58, "neighbours": 2, "J_meV": 0.04}, {"pair": "Eu–Eu", "distance_Å": 6.07, "neighbours": 2, "J_meV": 0.06}, {"pair": "Eu–Eu", "distance_Å": 6.11, "neighbours": 4, "J_meV": 0.02}, {"pair": "Eu–Eu", "distance_Å": 6.32, "neighbours": 1, "J_meV": 0.1}]}, "ground_state": {"method": "r²SCAN", "program": "dft", "energy_above_hull_meV_per_atom": 77, "magnetic_order": "ferromagnetic"}, "notes_on_the_results": {"notes": ["Europium's couplings are weak, so they can be sensitive to the PAW data, to the U, and to the orbitals on which that acts, which here are orthogonalised pseudo-atomic ones.", "In this calculation it is an insulator.", "All of one atom's couplings add up to: Eu +3.19 meV. The model fades them out between 7 and 14 Å, and each sum is of the faded ones, though the chief couplings are given whole.", "In the model this order is stable against every small turn, so no spiral, canting or other order lies lower.", "The magnons are from linear spin-wave theory without anisotropy. Their stiffness is the geometric mean of three principal values that run from 1.1 to 4.0 meV Å².", "The response is on a k-mesh of 135 points, with a smearing of 0.05 eV.", "The remaining notes are on the crystal's structure and ground state.", "The crystal lies 77 meV per atom above another structure of this formula, one built by analogy with a form of Sr₂Nb₂O₇, in space group Cmc2_1."]}, "run_times": {"this_property": ["r²SCAN+U single point (11 atoms, 80 k-points, spin-polarised, light settings): 24 s on 4 vCPUs (Intel Xeon).", "r²SCAN+U single point with exchange couplings (11 atoms, 135 k-points, spin-polarised): 5.1 min on 4 vCPUs (Intel Xeon).", "UppASD, classical Heisenberg Monte Carlo temperature scan with the model's ground state and spin waves (2 spins and 123 couplings per cell, supercells of some thousands of spins): 92 s on 2 vCPUs (Intel Xeon).", "Together these used 25 vCPU-minutes."]}}